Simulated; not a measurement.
{"formula": "Bi2Ga4O9", "space_group": "Pbam", "property": "relaxed structure and ground state", "method": {"name": "LDA", "program": "dft", "in_general": "The crystal is relaxed with density functional theory in a plane-wave PAW code, using LDA, the local density approximation, with spin. DFT starts from a learned potential's guess (PET-MAD or PET-OMat) where that lies near the starting structure, and from the starting structure too where the guess goes far. A few collinear magnetic orders are tried wherever a moment survives, and the relaxation keeps the starting symmetry unless such an order lowers it. All this is at 0 K, for perfectly ordered crystals, without zero-point energy, spin–orbit coupling, a Hubbard U or long-range dispersion forces.", "caveats": ["Spin–orbit coupling, which is left out, may narrow this gap. In our tests on 266 insulators with bismuth, pooled over methods from PBE and r²SCAN to hybrids and G₀W₀, it took 0.45 eV off the gap in the median, and up to 1.7.", "Its PAW files were made for PBE, and in tests two programs' LDA formation energies typically differed by 0.01 eV per atom, and by 0.02 in oxides."]}, "structure": {"cell": {"a": 7.796, "b": 8.248, "c": 5.857}, "sites": [["Bi", "4g", 0.1682, 0.3301, 0], ["Ga", "4e", 0, 0, 0.2573], ["Ga", "4h", 0.1479, 0.6659, 0.5], ["O", "2d", 0, 0.5, 0.5], ["O", "4g", 0.1508, 0.0673, 0], ["O", "4h", 0.131, 0.0948, 0.5], ["O", "8i", 0.1289, 0.7928, 0.2409]], "relaxed_in": "LDA", "starting_structure": "a measured one from the Crystallography Open Database", "before_relaxation": {"space_group": "Pbam", "cell": {"a": 7.93, "b": 8.305, "c": 5.898}, "sites": [["Bi", "4g", 0.1744, 0.3284, 0], ["Ga", "4e", 0, 0, 0.2588], ["Ga", "4h", 0.1482, 0.6622, 0.5], ["O", "2d", 0, 0.5, 0.5], ["O", "4g", 0.1471, 0.0722, 0], ["O", "4h", 0.1341, 0.0935, 0.5], ["O", "8i", 0.1305, 0.7922, 0.2432]]}}, "values": {"volume_Å3_per_atom": 12.55, "density_g_per_cm3": 7.41, "formation_energy_eV_per_atom": -1.951, "band_gap_eV": 2.82, "least_direct_gap_eV": 2.82, "magnetic_order": "none"}, "measured": ["Measured at 300 K: a = 7.930 Å, b = 8.305 Å and c = 5.898 Å (Liu et al., Inorganic Chemistry, 2015; COD 4342602). The relaxed volume is 3.0% smaller. In the measured cell, the relaxed fractional coordinates put every atom within 0.06 Å of its measured place."], "notes_on_the_results": {"notes": ["Relaxed Bi₂Ga₄O₉: space group Pbam, 30 atoms in the primitive cell, 12.55 Å³ per atom, 7.41 g/cm³", "Neighbours: Bi has 6 O (4 at 2.14 to 2.41 and 2 at 2.90 Å). Ga1 has 6 O (2 at 1.92, 2 at 1.98 and 2 at 1.99 Å) [GaO₆ octahedron, angles 82 to 98°]. Ga2 has 4 O (1 at 1.79, 1 at 1.82 and 2 at 1.85 Å) [GaO₄ tetrahedron, angles 105 to 112°]. O1 has 2 Ga at 1.79 Å (180° apart). O2 has 2 Ga at 1.99 Å and 2 Bi at 2.17 and 2.41 Å. O3 has 3 Ga (1 at 1.82 and 2 at 1.92 Å). O4 has 2 Ga at 1.85 and 1.98 Å and 2 Bi at 2.14 and 2.90 Å. The shortest Ga–Ga distance is 2.84 Å, Bi–Ga 3.31 Å and Bi–Bi 3.84 Å.", "Formation energy: −1.951 eV per atom, from rhombohedral Bi (space group R-3m), α-Ga (space group Cmce) and O₂ molecules.", "Magnetism: no moments survive from a start with parallel spins.", "Band gap (LDA): 2.82 eV, direct, at the zone-boundary point k = (0, 0, 0.5). The valence bands are as high at a point near k = (0, 0, 0.28), to within 0.01 eV. Spin–orbit coupling, which is left out, may narrow this gap. In our tests on 266 insulators with bismuth, pooled over methods from PBE and r²SCAN to hybrids and G₀W₀, it took 0.45 eV off the gap in the median, and up to 1.7. Here k is in the reciprocal axes of the conventional cell."]}, "run_times": {"this_calculation": ["LDA single point, 2 runs (30 atoms): 13 s (24 k-points, spin-polarised) and 17 s (120 k-points) on 4 vCPUs (AMD EPYC).", "LDA relaxation (30 atoms, 24 k-points, 6 steps): 17 s on 4 vCPUs (AMD EPYC).", "LDA single point with band energies (30 atoms, 24 k-points, bands at 53 k-points): 11 s on 16 vCPUs (Intel Xeon).", "LDA single point with band energies (30 atoms, 24 k-points, bands at 20 k-points): 14 s on 4 vCPUs (AMD EPYC).", "Together these used 7.0 vCPU-minutes."]}}